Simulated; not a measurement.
{"formula": "PaI3Cl", "space_group": "C2/m", "property": "magnetic ground state among collinear orders", "method": {"name": "r²SCAN+rVV10", "program": "dft", "known_error": "On compounds of Ce, Yb and the actinides in our tests, it told rightly whether a magnet has a net moment or is an antiferromagnet in 29 of 41, and gave moments to 30 of 43 that have no magnetic order. Its competing phases and elements may have used any of our builds. Put on one zero, their energies agreed within 0.13 meV per atom in nine of ten, but about one magnetic run in fifty ended in another state."}, "notes": ["The moments are spins alone, and a site's is that within a sphere whose radius is about 0.4 of its atom's shortest bond.", "A label such as I2 counts that element's sites, in the structure's order.", "The values with spin–orbit coupling rest on a further run, with no atom moved and the spins started along c. All the others leave it out.", "Few compounds of Pa have been made, so a missing competing phase is likelier than usual.", "A partly filled 5f shell has several states in r²SCAN, and a calculation can end in one that is up to 0.1 eV per atom above the lowest, with another gap and another ranking of the magnetic orders. An order of the 5f electrons can distort a crystal far more here than it really does: in our tests it strained a cubic one by 3.5%.", "The moments on protactinium are the spins alone, without the orbital moment, which opposes the spin and is usually as large or larger. The real moments on protactinium, and their order, may be quite different, or they may vanish.", "r²SCAN puts the filled 5f levels of protactinium too high and the empty ones too low, so the real gap may be much wider than r²SCAN's, as it was by 1.5 to 2 eV in our tests of three dioxides.", "With spin–orbit coupling a gap in r²SCAN+rVV10 is usually too narrow, so it needn't be nearer the real one than the gap without."], "caution": "Some of these results are doubtful; see the notes after them.", "structure": {"cell": {"a": 13.691, "b": 8.73, "c": 9.755, "beta": 133.2}, "sites": [["Pa", "4e", 0.25, 0.25, 0], ["I", "4i", 0.2177, 0, 0.1919], ["I", "8j", 0.0413, 0.2534, 0.3162], ["Cl", "4i", 0.2688, 0, 0.8483]], "relaxed_in": "r²SCAN+rVV10", "starting_structure": "a calculated one from the Alexandria database"}, "values": {"magnetic_order": "antiferromagnetic", "kind_of_order_is_decided_in_this_method": true, "net_moment_μB_per_formula_unit": 0.0, "site_moments_μB": {"Pa": [0.98, -0.98], "I2": [0.03, -0.03]}, "with_spin_orbit": {"sizes_of_spin_moments_μB": {"Pa": 0.9}}, "without_it_on_the_same_k_points": {"sizes_of_spin_moments_μB": {"Pa": 0.98}}, "list_of_orders_from_another_structure_or_filling": [{"order": "the ground state's order (spins opposed in all of the Pa–Pa pairs at 4.30 Å and half at 7.03 Å)", "energy_meV_per_magnetic_atom": -56}, {"order": "spins opposed in none of the Pa–Pa pairs at 4.30 Å and half at 7.03 Å", "energy_meV_per_magnetic_atom": -55}, {"order": "spins opposed in all of the Pa–Pa pairs at 4.30 Å and all at 7.03 Å", "energy_meV_per_magnetic_atom": -0.3}, {"order": "spins opposed in all of the Pa–Pa pairs at 4.30 Å and none at 7.03 Å", "energy_meV_per_magnetic_atom": -0.1}, {"order": "parallel spins", "energy_meV_per_magnetic_atom": 0}]}, "ground_state": {"method": "r²SCAN+rVV10", "program": "dft", "energy_above_hull_meV_per_atom": 62}, "notes_on_the_results": {"notes": ["By their coarse meshes of k-points, the list's energies can be several meV off.", "The crystal's relaxation began in space group Imma with 10 atoms in the primitive cell, and didn't keep that symmetry.", "Spins are opposed in all of the Pa–Pa pairs at 4.37 Å.", "This is the lowest state found from 13 collinear starts. The list's distances and energies, per Pa, are from rougher runs with fewer k-points, on the structure to which parallel spins first relaxed. With the two compared states relaxed and with the full k-points, this state lies 1.4 meV per Pa below parallel spins. The list leaves out further states, from +0.2 up.", "Parallel spins gain 68 meV per Pa by a distortion that changes the crystal's symmetry, to which an opposed order led, and the comparison allows for that. Much of that gain may come from another filling of the f orbitals, and not from the atoms' moves.", "The list is from before parallel spins gained 68 meV per Pa, so its differences hold much of that gain, and aren't couplings of the spins.", "The ground state's band edges weren't searched for again with spin–orbit coupling, so its gap with that may be too wide."]}}